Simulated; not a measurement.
{"formula": "CaMnNiP2", "space_group": "I-4m2", "property": "magnetocrystalline anisotropy and orbital moments", "method": {"name": "r²SCAN with spin–orbit coupling, in the projected form, by second variation, summed by tetrahedra", "program": "dft", "known_error": "On 20 ferromagnetic metals in our tests, given their measured structures and orders, it had the measured easy direction for 16 and the anisotropy constant within a factor of two for 10, but another order can reverse its sign. r²SCAN has no unique form for spins that can tilt. On 60 random magnets with small cells, in the DFT code but with smearing, older PAW data and coarser k-meshes, the spin–orbit part in its multicollinear form, which we trust less, differed from the projected form's by a median of 21%, and had the other sign for 6. In the projected form, second variation came within 10% of self-consistent runs for 56 of the 58 of those that had both."}, "notes": ["These values belong to the calculated collinear order, which may well not be the real one, and another order would have others.", "The anisotropy is for 0 K, and includes the dipolar energy. We haven't tested the orbital moments against measurements.", "The remaining notes are on the crystal's structure and ground state.", "r²SCAN can give a metal moments that are too large, or that the real one lacks, and can choose the wrong order."], "structure": {"cell": {"a": 3.92, "c": 9.918}, "sites": [["Ca", "2a", 0, 0, 0], ["Mn", "2c", 0, 0.5, 0.25], ["Ni", "2d", 0, 0.5, 0.75], ["P", "4e", 0, 0, 0.3764]], "relaxed_in": "r²SCAN", "starting_structure": "a calculated one from the Alexandria database"}, "values": {"anisotropy_constant_MJ_per_m3": -0.49, "anisotropy_energy_meV_per_magnetic_atom": -0.23, "easy_plane_at_right_angles_to": "c", "direction_is_clear_of_the_k_point_error": true, "field_that_turns_it_out_of_the_plane_T": 2.3, "spin_magnetisation_T": 0.53, "orbital_moments_μB": {"spins along c": {"Mn": 0.004, "Ni": 0.01, "P": -0.002}, "spins along a": {"Mn": 0.016, "Ni": 0.001, "P": -0.001}}}, "ground_state": {"method": "r²SCAN", "program": "dft", "energy_above_hull_meV_per_atom": 87, "magnetic_order": "ferromagnetic"}, "notes_on_the_results": {"notes": ["Spin–orbit coupling is added to the collinear state by second variation. In r²SCAN the spin moments within atomic spheres are Ca 0.03, Mn 3.18, Ni 0.13, P −0.07 μB.", "The spins lie in the plane at right angles to c. Along c they cost 0.232 meV per magnetic atom more, so K = −0.49 MJ/m³, to within about 0.01 from the k-points and how they are summed.", "In meV per magnetic atom, the energy along a less that along c is made of −0.209 from spin–orbit coupling in second variation with smearing, −0.005 from removing the smearing and −0.018 from the dipolar fields between the atoms (without a sample's shape). Half the change in each element's spin–orbit energy is Ca −0.003, Mn −0.078, Ni −0.126, P −0.001. That splits what two elements cause together equally between them, and would add up to the first part if second order were exact.", "Orbital moments are means over a site's atoms, projected on orthogonalised (Löwdin) atomic orbitals, in second variation, and positive where parallel to the atom's spin.", "As a magnet it has no easy axis, and so no magnetic hardness.", "The dipolar part is summed over the spin density of the run without spin–orbit coupling. It leaves out each atom's field on itself, taking an atom to be all the points that lie nearest to it. With touching spheres as the atoms, it would be −0.014 meV per magnetic atom, in place of −0.018.", "In its projected form, r²SCAN sees the spin density only along the direction that is being tested, so a tilt of the spins away from that direction has no exchange field.", "The finest k-mesh has 4,096 points. The directions' energies are summed on it by tetrahedra, which have no smearing but converge more slowly with the k-mesh. The density, the spin and orbital moments and the elements' shares have a Gaussian smearing of 0.1 eV. The PAW data and the cutoff, of 528 eV, are the defaults of the DFT code."]}, "run_times": {"this_property": ["r²SCAN single point (5 atoms, 512 k-points, spin-polarised): 21 s on 4 vCPUs (Intel Xeon).", "NumPy and SciPy, dipolar sum over the spin density: 2 s on 4 vCPUs (Intel Xeon).", "r²SCAN single point with force-theorem magnetic anisotropy, continued from the converged state, 2 runs (5 atoms, 512 k-points, spin-polarised): 30 s and 1.9 min (4,096-point k-mesh for the non-self-consistent bands) on 4 vCPUs (Intel Xeon).", "Together these used 11 vCPU-minutes."]}}